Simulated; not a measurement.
{"series": "A free film of a compound in the phase rutile (P4₂/mnm) with (100) faces, 2 layers of cations thick, at its crystal's own lattice, bare", "what_changes": "the compound", "about": "These values are gathered from the members' own records, and the series may have further members that aren't given here. A pair of members is compared in the methods that have both. The methods disagree on it if two put it in opposite orders, each by more than any stated margin, and it's otherwise too close to tell if one is within that margin. Signs are counted likewise. A percentage is null where the mean size is within the margin. Agreement between methods doesn't show that they're right.", "quantities": [{"quantity": "the film's energy over the compound's usual crystal, in meV per cation", "methods_and_checks": ["Single points, in VASP unless another code is named, on r²SCAN+rVV10 structures that the learned potential PET-MAD searched, at 0 K with static nuclei. One-shot HSE06 is HSE06's energy and levels on r²SCAN+rVV10's orbitals, without self-consistency. r²SCAN+rVV10's bare surface energies, as means over Wulff shapes, against 17 measured on oxides, nearly all by calorimetry on powders: 28% off on average (our mark is 25%), and 7 are too large in size; the changes between them are 79% off (mark 50%), and 37 of 49 go the right way. This missed our marks. The measurements disagree too: monoclinic ZrO2 has 3.45 J/m² by its heat of solution (Radha et al., 2009), and 1.93 by that of adsorbing water (Drazin and Castro, 2015). r²SCAN+rVV10's shifts of the outer atoms, against 18 from diffraction on TiO2, Al2O3, MgO and ZnO: 64% off on average (our mark is 40%), and 12 are too large in size; 16 of 18 have the right sign. This missed our marks. A search with twice the effort, from another seed, found a lower form, by over 0.02 J/m², in 0 of 40 bare films that keep their phase. The largest gain was 0.00 J/m², or 0% of their mean surface energy. The records give the forms so found, but a film with no such start may have missed as much."], "members": [{"member": "TiO2", "note": "It has left its phase, as it was cut.", "r²SCAN+rVV10": 864.2, "r²SCAN": 687.2, "PBEsol": 594.9, "LDA": 819.5, "one-shot HSE06": 575.5, "HSE06": 584.1}, {"member": "SnO2", "note": "A film that we count as having left this phase is 0.07 J/m² lower in r²SCAN+rVV10.", "r²SCAN+rVV10": 1563.2, "r²SCAN": 1368.8, "PBEsol": 1194.4, "LDA": 1446.7, "one-shot HSE06": 1262.9, "HSE06": 1247.0}, {"member": "GeO2", "note": "It has left its phase, as it was cut.", "r²SCAN+rVV10": 803.9, "r²SCAN": 602.8, "PBEsol": 522.7, "LDA": 781.7, "one-shot HSE06": 398.0, "HSE06": 396.2}], "agreement": {"margin": 3.0, "all methods": {"on_each_member's_sign": {"agree": 3, "disagree": 0}, "on_each_pair's_order": {"agree": 3, "disagree": 0}}, "r²SCAN against r²SCAN+rVV10": {"on_each_member's_sign": {"agree": 3, "disagree": 0}, "on_each_pair's_order": {"agree": 3, "disagree": 0}, "mean_difference": -191.0, "mean_absolute_difference_as_percent_of_the_mean_size": 17.7, "mean_absolute_difference_in_changes_between_members_as_percent_of_their_mean_size": 3.2}, "PBEsol against r²SCAN+rVV10": {"on_each_member's_sign": {"agree": 3, "disagree": 0}, "on_each_pair's_order": {"agree": 3, "disagree": 0}, "mean_difference": -306.0, "mean_absolute_difference_as_percent_of_the_mean_size": 28.4, "mean_absolute_difference_in_changes_between_members_as_percent_of_their_mean_size": 13.1}, "LDA against r²SCAN+rVV10": {"on_each_member's_sign": {"agree": 3, "disagree": 0}, "on_each_pair's_order": {"agree": 3, "disagree": 0}, "mean_difference": -61.1, "mean_absolute_difference_as_percent_of_the_mean_size": 5.7, "mean_absolute_difference_in_changes_between_members_as_percent_of_their_mean_size": 12.4}, "one-shot HSE06 against r²SCAN+rVV10": {"on_each_member's_sign": {"agree": 3, "disagree": 0}, "on_each_pair's_order": {"agree": 3, "disagree": 0}, "mean_difference": -332.0, "mean_absolute_difference_as_percent_of_the_mean_size": 30.8, "mean_absolute_difference_in_changes_between_members_as_percent_of_their_mean_size": 15.4}, "HSE06 against r²SCAN+rVV10": {"on_each_member's_sign": {"agree": 3, "disagree": 0}, "on_each_pair's_order": {"agree": 3, "disagree": 0}, "mean_difference": -335.0, "mean_absolute_difference_as_percent_of_the_mean_size": 31.1, "mean_absolute_difference_in_changes_between_members_as_percent_of_their_mean_size": 16.8}}}, {"quantity": "the film's gap, in eV", "methods_and_checks": ["Single points, in VASP unless another code is named, on r²SCAN+rVV10 structures that the learned potential PET-MAD searched, at 0 K with static nuclei. One-shot HSE06 is HSE06's energy and levels on r²SCAN+rVV10's orbitals, without self-consistency. The crystals' ionisation energies in HSE06, one-shot or self-consistent, against 9 from photoemission on oxides and GaN: 7% off on average (our mark is 10%), and 3 are too large in size; the changes between them are 71% off (mark 50%), and 24 of 27 go the right way. This missed our marks. A search with twice the effort, from another seed, found a lower form, by over 0.02 J/m², in 0 of 40 bare films that keep their phase. The largest gain was 0.00 J/m², or 0% of their mean surface energy. The records give the forms so found, but a film with no such start may have missed as much. One-shot gaps are wider than self-consistent ones by 10% in TiO2, 32% in CeO2, and within 5% of them in our other compounds that had both."], "members": [{"member": "TiO2", "note": "It has left its phase, as it was cut.", "r²SCAN+rVV10": 3.97, "one-shot HSE06": 5.52, "HSE06": 5.16}, {"member": "SnO2", "note": "A film that we count as having left this phase is 0.07 J/m² lower in r²SCAN+rVV10.", "r²SCAN+rVV10": 2.34, "one-shot HSE06": 3.36, "HSE06": 3.35}, {"member": "GeO2", "note": "It has left its phase, as it was cut.", "r²SCAN+rVV10": 3.82, "one-shot HSE06": 5.08, "HSE06": 5.11}], "agreement": {"margin": 0.05, "all methods": {"on_each_member's_sign": {"agree": 3, "disagree": 0}, "on_each_pair's_order": {"agree": 2, "disagree": 0, "too_close_to_tell": 1}}, "one-shot HSE06 against r²SCAN+rVV10": {"on_each_member's_sign": {"agree": 3, "disagree": 0}, "on_each_pair's_order": {"agree": 3, "disagree": 0}, "mean_difference": 1.28, "mean_absolute_difference_as_percent_of_the_mean_size": 37.8, "mean_absolute_difference_in_changes_between_members_as_percent_of_their_mean_size": 32.5}, "HSE06 against r²SCAN+rVV10": {"on_each_member's_sign": {"agree": 3, "disagree": 0}, "on_each_pair's_order": {"agree": 2, "disagree": 0, "too_close_to_tell": 1}, "mean_difference": 1.16, "mean_absolute_difference_as_percent_of_the_mean_size": 34.5, "mean_absolute_difference_in_changes_between_members_as_percent_of_their_mean_size": 17.2}}}]}